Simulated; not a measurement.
{"formula": "Sr2Pt3O8", "space_group": "R-3m", "property": "surface energy and band edges", "of": {"face": "(1 0 -1 7)", "terminations": ["Sr (out of Sr2Pt), with O at 0.37 Å, O (out of 3 O) at 0.56 Å and 2 Pt at 1.08 Å beneath it as cut", "2 O (out of 3 O), with SrPt (out of Sr2Pt) at 0.58 Å and O at 0.94 Å beneath it as cut"]}, "method": {"name": "r²SCAN on a slab", "program": "dft"}, "notes": ["The cut isn't flat, but goes round some atoms.", "The cut breaks 13.7 Sr–O (2.40 to 2.56 Å) and 3.4 Pt–O (2.03 to 2.05 Å) bonds per nm², for the two new faces together.", "The slab's two sides differ, so its energy and stress are their means, and any pair of numbers is in the order of the terminations.", "The slab is bare and stoichiometric. A learned potential (PET-OMat) chose its cut.", "The values leave out spin–orbit coupling."], "caution": "Some of these results are doubtful; see the notes after them.", "structure": {"cell": {"a": 6.322, "c": 16.121}, "sites": [["Sr", "6c", 0, 0, 0.3559], ["Pt", "9d", 0.5, 0, 0.5], ["O", "6c", 0, 0, 0.1082], ["O", "18h", 0.1471, 0.8529, 0.2327]], "relaxed_in": "r²SCAN", "starting_structure": "a calculated one, made by putting other elements into a structure from the Materials Project or the Crystallography Open Database and relaxing it with the learned potential PET-OMat", "slab": {"atoms": 104, "thickness_A": 17.0, "surface_cell": {"a": 6.32, "b": 14.22, "gamma": 102.8}}}, "values": {"mean_surface_energy_J_per_m2": null, "ionisation_energy_eV": null, "electron_affinity_eV": null}, "ground_state": {"method": "r²SCAN", "program": "dft", "energy_above_hull_meV_per_atom": 0, "magnetic_order": "none"}, "notes_on_the_results": {"notes": ["As cut, the slab seems to have an electric field inside, from a polar cut or from charge that passes between its sides, and it wasn't relaxed. Another termination of this face needn't have one. Such a field tilts a slab's levels, and makes its energy depend on its thickness. So its figures are unreliable, and none is given as a value.", "The remaining notes are on the crystal's structure and ground state.", "In our tests on compounds of Rh, Ir, Pd, Pt or Au with oxygen or a halogen, so narrow a gap in r²SCAN was typically 45 to 65% narrower than HSE06's, which may itself be too wide."], "on_the_method": {"known_error": "None applies, since it gives no value."}}, "run_times": {"this_property": ["The learned potential PET-OMat, first guess at the structure, which DFT may not use (13 atoms): 8 s on 4 vCPUs (AMD EPYC).", "The learned potential PET-OMat, screening and relaxations of candidate slabs, 4 runs (at most 128 atoms): from 66 s (1 face) to 8.2 min (13 faces) on 16 vCPUs (AMD EPYC), summing to 15 min.", "r²SCAN relaxation in a fixed cell, 5 runs (cell with vacuum): from 16 s (39 atoms, 16 k-points, 4 steps) to 3.5 min (104 atoms, 18 k-points, 6 steps) on 16 vCPUs (Intel Xeon), summing to 8.9 min.", "r²SCAN single point, 5 runs: from 25 s (26 atoms, 9 k-points, cell with vacuum) to 50 s (13 atoms, 220 k-points) on 4 vCPUs (Intel Xeon), summing to 2.9 min.", "r²SCAN single point, 11 runs: from 18 s (39 atoms, 25 k-points, cell with vacuum) to 8.5 min (104 atoms, 36 k-points, cell with vacuum) on 16 vCPUs, summing to 30 min.", "r²SCAN single point with band energies, 2 runs (cell with vacuum): 38 s (39 atoms, 25 k-points, bands at 7 k-points) and 8.2 min (104 atoms, 36 k-points, bands at 15 k-points) on 16 vCPUs (Intel Xeon).", "r²SCAN single point with band energies, 2 runs (13 atoms, bands at 1 k-point): 13 s (108 k-points) and 13 s (100 k-points) on 4 vCPUs (Intel Xeon).", "HSE06 single point with band energies (13 atoms, 108 k-points, bands at 3 k-points): 49 s on 16 vCPUs (Intel Xeon).", "HSE06 single point, 2 runs (cell with vacuum): 49 s (26 atoms, 9 k-points) and 22 min (65 atoms, 8 k-points) on 16 vCPUs (Intel Xeon).", "Together these used 23 vCPU-hours.", "These runs were for 4 cuts of its faces together."]}}